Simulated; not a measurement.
{"formula": "MnNiAl2", "space_group": "P4/mmm", "property": "relaxed structure and formation energy", "method": {"name": "r²SCAN", "program": "dft", "known_error": "On magnetic metals in our tests, it missed measured formation enthalpies by 0.08 eV per atom and volumes by 2% on average. Its competing phases and elements may have used any of our builds. Put on one zero, their energies agreed within 0.13 meV per atom in nine of ten, but about one magnetic run in fifty ended in another state."}, "notes": ["A learned potential took the relaxation's first steps, and DFT finished it. No distortion of lower symmetry was looked for, except any that an order of spins or orbitals brings, so the crystal may be unstable against one.", "The hull is built from a list of measured and predicted phases of these elements, in the same method. Most of those were relaxed by a learned potential and then loosely by DFT, which in a few left the potential's cell as it was.", "In our tests the cohesive energies of 22 transition metals missed by 0.4 eV per atom on average, and a compound carries its elements' errors in proportion.", "The states at the Fermi level are averaged over about 0.1 eV.", "The formation energy is relative to antiferromagnetic δ-Mn (lower in r²SCAN than its usual form), ferromagnetic fcc Ni and fcc Al.", "r²SCAN can give a metal moments that are too large, or that the real one lacks, and can choose the wrong order."], "structure": {"cell": {"a": 3.994, "c": 3.186}, "sites": [["Mn", "1a", 0, 0, 0], ["Ni", "1c", 0.5, 0.5, 0], ["Al", "2e", 0, 0.5, 0.5]], "relaxed_in": "r²SCAN", "before_relaxation": {"source": "a calculated one from the Alexandria database", "space_group": "P4/mmm", "cell": {"a": 4.099, "c": 2.914}, "sites": [["Mn", "1a", 0, 0, 0], ["Ni", "1c", 0.5, 0.5, 0], ["Al", "2e", 0, 0.5, 0.5]]}}, "values": {"formation_energy_eV_per_atom": -0.443, "energy_above_hull_meV_per_atom": 57, "cohesive_energy_eV_per_atom": 4.21, "band_gap_eV": 0.0, "states_at_fermi_level_per_eV_per_atom": 0.48, "unenhanced_sommerfeld_coefficient_mJ_per_K2_per_mol_of_atoms": 1.12, "density_g_per_cm3": 5.48, "volume_Å3_per_atom": 12.7, "magnetic_order": "ferromagnetic", "kind_of_order_is_decided_in_this_method": true, "net_moment_μB_per_formula_unit": 2.95, "dimensions_of_bonding": 3, "is_polar": false, "nearest_neighbours_Å": {"Mn–Al": 2.55, "Ni–Al": 2.55}, "neighbours": {"Mn": "8 Al at 2.55 Å and 4 Ni at 2.82 Å", "Ni": "8 Al at 2.55 Å and 4 Mn at 2.82 Å", "Al": "4 Mn at 2.55 Å, 4 Ni at 2.55 Å and 4 Al at 2.82 Å"}, "shortest_distances_of_other_pairs_Å": {"Mn–Mn": 3.19, "Ni–Ni": 3.19}, "lowest_mixture_of_other_formulas": [{"formula": "MnAl", "space_group": "P4/mmm", "share_of_atoms": 0.5, "formation_energy_eV_per_atom": -0.324, "structure_is_from": "the Materials Project"}, {"formula": "NiAl", "space_group": "Pm-3m", "share_of_atoms": 0.5, "formation_energy_eV_per_atom": -0.676, "structure_is_from": "the Materials Project"}], "energy_above_that_mixture_meV_per_atom": 57}, "measured": ["Measured on Ni0.5Mn0.5Al (alloy, Pm-3m): saturation moment per atom 0.385 μB (4 K, vibrating sample magnetometry)."], "notes_on_the_results": {"notes": ["Another structure of this formula, one from the Materials Project in space group P4/mmm too but with its atoms arranged differently, lies 48 meV per atom below the crystal. That structure has a formation energy of −0.491 eV per atom and 12.7 Å³ per atom, and is listed with 4 atoms in its primitive cell. On its own mesh of k-points, that structure's gap is zero in r²SCAN."]}, "run_times": {"relaxation_and_ground_state": ["The learned potential PET-OMat, first guess at the structure, which DFT may not use (4 atoms): 8 s on 4 vCPUs (AMD EPYC).", "r²SCAN single point, 16 runs (spin-polarised): from 6 s (4 atoms, 768 k-points, light settings) to 41 s (16 atoms, 196 k-points, light settings) on 4 vCPUs (Intel Xeon), summing to 3.6 min.", "r²SCAN single point, 2 runs (spin-polarised): 7 s (16 atoms, 150 k-points, light settings) and 13 s (8 atoms, 2,016 k-points) on 16 vCPUs.", "r²SCAN relaxation, 2 runs (4 atoms, spin-polarised): 9 s (700 k-points, 6 steps) and 25 s (784 k-points, 10 steps) on 4 vCPUs (Intel Xeon).", "r²SCAN relaxation, 4 runs (spin-polarised): from 10 s (8 atoms, 384 k-points, 7 steps) to 24 s (16 atoms, 180 k-points, 8 steps) on 16 vCPUs (AMD EPYC), summing to 57 s.", "r²SCAN single point (8 atoms, 360 k-points, spin-polarised, light settings): 21 s on 4 vCPUs (Intel Xeon).", "r²SCAN single point with band energies (4 atoms, 4,032 k-points, bands at 382 k-points, spin-polarised): 6 s on 16 vCPUs (AMD EPYC).", "Together these used 41 vCPU-minutes."]}}